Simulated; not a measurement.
{"formula": "MgGa2S4", "space_group": "I-42m", "property": "band gap under pressure", "method": {"name": "r²SCAN, from cells of slightly less and more volume with the shape and atoms relaxed, at 0 K", "program": "dft", "known_error": "In our tests of r²SCAN on nine mostly stiff crystals without moments, the gap's dE/d ln V was on average 1.0 eV from the measured one and its dE/dP 7 meV per GPa, though a soft crystal's error per GPa can be many times that."}, "notes": ["The remaining notes are on the crystal's structure and ground state.", "The gap in r²SCAN is typically 20 to 30% too narrow, by our tests."], "values": {"gap_slope_with_pressure_meV_per_GPa": 75.5, "gap_slope_with_log_volume_eV": -3.5, "least_direct_gap_slope_with_log_volume_eV": -3.16, "hydrostatic_bulk_modulus_GPa": 46.3}, "structure": {"cell": {"a": 5.195, "c": 11.398}, "sites": [["Mg", "2a", 0, 0, 0], ["Ga", "4d", 0, 0.5, 0.25], ["S", "8i", 0.2357, 0.2357, 0.3702]], "relaxed_in": "r²SCAN", "starting_structure": "a calculated one from the Alexandria database"}, "ground_state": {"method": "r²SCAN", "program": "dft", "energy_above_hull_meV_per_atom": 23, "band_gap_eV": 2.58, "magnetic_order": "none"}, "notes_on_the_results": {"notes": ["With 2% less and more volume (steps of 0.02 in ln V), and the shape and atoms relaxed, the pressure changes by +0.97 and −0.89 GPa, which is a bulk modulus of 46.3 GPa. Each 1% of volume changes a by 0.25% and c by 0.50%.", "The r²SCAN gap changes by +68 meV when squeezed and by −72 meV when stretched, so dE/d ln V is −3.50 eV and dE/dP is 75.5 meV per GPa.", "The least direct gap changes by +62 meV when squeezed and by −65 meV when stretched, so its dE/d ln V is −3.16 eV and its dE/dP is 68.3 meV per GPa.", "The remaining notes are on the crystal's structure and ground state.", "The crystal lies 23 meV per atom above another structure of this formula, one from the Materials Project in space group C2/c."]}, "run_times": {"this_property": ["r²SCAN relaxation in a fixed cell, 5 runs (7 atoms, 245 k-points): from 15 s (1 step) to 26 s (3 steps) on 4 vCPUs (Intel Xeon), summing to 1.8 min.", "r²SCAN single point with band energies, 3 runs (7 atoms, 75 k-points, bands at 41 k-points): 15 s each on 4 vCPUs (Intel Xeon), summing to 45 s.", "Together these used 10 vCPU-minutes."]}}